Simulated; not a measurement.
{"formula": "Ca3Cu2Ge4", "space_group": "C2/m", "property": "plasma frequency and Fermi velocity", "method": {"name": "r²SCAN", "program": "The DFT code and BoltzTraP2 26.3.1", "known_error": "In our tests on 28 metals, its plasma frequencies missed the measured ones by 13% in the median and were mostly too high, most of all in the magnets Fe and FeSn, at 1.7 and 2.6 times the measured."}, "notes": ["BoltzTraP2 interpolated the bands from 349 irreducible k-points. The sums over the Fermi surface are at 300 K, without spin–orbit coupling. The plasma frequency is Drude's, unscreened. All electrons are taken to have one mean free path λ, which isn't calculated. Correlations that make electrons heavier are left out."], "structure": {"cell": {"a": 10.606, "b": 4.25, "c": 8.293, "beta": 103.55}, "sites": [["Ca", "2a", 0, 0, 0], ["Ca", "4i", 0.3756, 0, 0.3064], ["Cu", "4i", 0.3184, 0, 0.6463], ["Ge", "4i", 0.0943, 0, 0.4201], ["Ge", "4i", 0.2887, 0, 0.9318]], "relaxed_in": "r²SCAN", "starting_structure": "a calculated one from the Alexandria database"}, "values": {"plasma_frequency_eV": 3.42, "rms_fermi_velocity_1e5_m_per_s": 4.96, "resistivity_times_mean_free_path_1e-16_ohm_m2": 22.5, "lowest_plasma_frequency_eV": 2.09, "highest_plasma_frequency_eV": 4.12, "resistivity_times_mean_free_path_along_best_axis_1e-16_ohm_m2": 15.9, "resistivity_times_mean_free_path_along_worst_axis_1e-16_ohm_m2": 50.0}, "ground_state": {"method": "r²SCAN", "program": "dft", "energy_above_hull_meV_per_atom": 37, "magnetic_order": "none"}, "notes_on_the_results": {"notes": ["The plasma frequency is 4.12 eV along b, 3.71 at 9° from a and 2.09 at 9° from the normal to the ab plane, with a root mean square of 3.42. On their own k-mesh, these sums have 0.37 states per eV and atom at the Fermi level.", "The resistivity times λ is 15.9 × 10⁻¹⁶ Ω m² along b, 19.9 at 7° from a and 50.0 at 7° from the normal to the ab plane, with a harmonic mean of 22.5.", "The remaining notes are on the crystal's structure and ground state.", "Another structure of this formula, one from Alexandria in space group C2/m too but with its atoms arranged differently, lies 33 meV per atom below the crystal."]}, "run_times": {"this_property": ["r²SCAN single point with band energies, 3 runs (9 atoms, 240 k-points): from 10 s (bands at 128 k-points) to 26 s (bands at 349 k-points) on 16 vCPUs (AMD EPYC), summing to 55 s.", "BoltzTraP2, band interpolation and Boltzmann transport, 2 runs (9 atoms, 5 bands): 3 s (128 irreducible k-points) and 4 s (349 irreducible k-points) on 4 vCPUs (AMD EPYC).", "Together these used 15 vCPU-minutes."]}}